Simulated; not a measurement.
{"molecule": "GeH2Me2", "what": "The cross section and rate for the ionisation of dimethylgermane by electrons, with its polarisability, in the gas", "formula": "C2H8Ge", "ligands": {"Me": "methyl"}, "about": "Each species is calculated as one molecule in vacuum, in its lowest form found. Molecules are chosen to fill series, and some have never been made.", "series": ["The ions of MH2Me2, in the gas", "The ions of GeMe2X2, in the gas", "The ions of GeH2X2, in the gas", "The ions of GeHₙMe2, in the gas", "The ions of GeH₄₋ₙMeₙ, in the gas", "The ions of GeH2Meₙ, in the gas"], "method": {"structure": "The lowest form found of the neutral, a singlet, from starts that the learned potential OrbMol-v2 proposed. It was relaxed in ωB97X-D3(BJ), in PySCF.", "cross_section": "The binary-encounter-Bethe (BEB) model of Kim and Rudd (Phys. Rev. A 50, 3954), a formula with no fitted constant, on the binding and kinetic energies of Hartree–Fock orbitals from PySCF 2.15.1. Those are in def2-TZVP. The level with the largest share (97%) of the orbital that ωB97X-D3(BJ)'s ion lacks is moved to ωB97M-V's vertical ionisation energy, as is any that lies above that, and the others keep Hartree–Fock's energies, which are often too deep. The rates depend strongly on those levels, so they're rougher than the peak. It's the total over all the ions that a collision gives, but leaves out excitation followed by autoionisation. Orbitals of like energies are listed together. Atoms beyond Ne have that basis uncontracted, and SBKJC core potentials, after Huo and Kim (Chem. Phys. Lett. 319, 576). Ionisation from those cores is left out.", "on_G₀W₀'s_levels": "The same sum, on ωB97X-D3(BJ)'s orbitals in that basis, with their binding energies from PySCF's G₀W₀ (density-fitted, by analytic continuation), and with no level moved. Each estimates a band of the photoelectron spectrum, without spin–orbit coupling, though beyond about 20 eV a real band often breaks up into satellites. Levels that DFT puts deeper than 40 eV only keep DFT's energies, and are marked so. A level's make-up is Löwdin's, in the free atoms' orbitals.", "dipole_and_polarisability": "ωB97M-V without its VV10 term, in PySCF, with all electrons in x2c-TZVPPall and diffuse functions. The polarisability is the electronic part alone, from the dipole in small static fields."}, "checks_against_measurements": ["On 13 measured peak cross sections of main-group molecules (etchants, CO2 and halides of Si, Ga, Ge and Sn), BEB on Hartree–Fock's levels is off by a mean of 1.54 Å² (20.6%), and it misses the limits that were set beforehand (20% in values, 50% in their differences, and 85% of those with the right sign). Its mean signed error is -9.8%, and its largest is 3.71 Å². Its differences between related molecules are 38% off, and 10 of the 11 that are clearly not zero have the right sign. On those 13, BEB on G₀W₀'s levels is off by 22.7%, and misses the limits too. On 7 more (alcohols, oxides of nitrogen and C2H2), which are too few to judge, the two are off by 12.5% and 20.6%, or 16.1% and 19.5% with a rough value for SiMe4.", "The rates, and the cross sections away from the peak, aren't checked.", "On 240 measured photoelectron bands up to 20 eV, of 50 small closed-shell molecules with no metal (matched in order), G₀W₀ is off by a mean of 0.24 eV (1.6%) and at most 1.0 eV, which passes the limit of 3% that was set beforehand. On 58 measured first bands of closed shells, many with heavy atoms, G₀W₀ is off by a mean of 0.15 eV (1.3%) and at most 0.5 eV, which passes the limit of 3% that was set beforehand. Radicals' aren't checked.", "On 16 measured polarisabilities (of hydrides, halides, three metallocenes and OsO4), ωB97M-V is off by a mean of 0.31 Å³ (3.6%), which passes the limit of 6% that was set beforehand, as do its trends. It had no case like this one, so this counts as unchecked."], "vertical_ionisation_energy_eV": {"ωB97M-V": 10.7, "PBE0-D3(BJ)": 10.54, "r²SCAN-D4": 10.44, "B2GP-PLYP-D3(BJ)": 10.68, "CCSD(T)": 10.8}, "Hartree–Fock_orbitals_[binding_eV,kinetic_eV,electrons]": [[11.4, 26.4, 2, "moved to the ionisation energy"], [11.8, 21.5, 2], [12.1, 15.9, 2], [14.9, 25.9, 4], [15.4, 23.7, 4], [18.7, 14.4, 2], [25.1, 33.1, 2], [26.0, 29.2, 2], [305.1, 435.9, 4]], "BEB_cross_section_Å²": {"12 eV": 0.189, "15 eV": 1.25, "20 eV": 3.73, "30 eV": 7.17, "50 eV": 9.72, "70 eV": 10.1, "100 eV": 9.6, "200 eV": 7.35, "500 eV": 4.19, "1000 eV": 2.51}, "its_peak": {"eV": 68, "Å²": 10.1}, "BEB_rate_coefficient_for_Maxwellian_electrons_m³_per_s": {"kT = 2 eV": {"value": 1.9e-16, "with_the_methods'_highest_and_lowest_ionisation_energies": [1.8e-16, 2e-16]}, "kT = 3 eV": {"value": 1.8e-15, "with_the_methods'_highest_and_lowest_ionisation_energies": [1.7e-15, 1.9e-15]}, "kT = 5 eV": {"value": 1.3e-14, "with_the_methods'_highest_and_lowest_ionisation_energies": [1.3e-14, 1.3e-14]}, "kT = 10 eV": {"value": 7e-14, "with_the_methods'_highest_and_lowest_ionisation_energies": [7e-14, 7.1e-14]}}, "on_G₀W₀'s_levels": {"G₀W₀_levels_[binding_eV,kinetic_eV,electrons,make-up]": [[11.0, 27.0, 2, "67% C 2p, 21% Ge 4p"], [11.3, 22.0, 2, "38% C 2p, 33% H 1s"], [11.7, 16.5, 2, "62% H 1s, 31% Ge 4p"], [14.1, 26.4, 4, "59% C 2p, 38% H 1s"], [14.6, 23.7, 4, "55% C 2p, 34% H 1s"], [17.4, 15.4, 2, "36% Ge 4s, 32% H 1s"], [22.3, 34.0, 2, "52% C 2s, 38% H 1s"], [22.9, 29.0, 2, "48% C 2s, 35% H 1s"], [279.1, 435.5, 4, "99% C 1s", "DFT's"]], "BEB_cross_section_Å²": {"12 eV": 0.246, "15 eV": 1.49, "20 eV": 4.24, "30 eV": 7.95, "50 eV": 10.6, "70 eV": 10.9, "100 eV": 10.3, "200 eV": 7.83, "500 eV": 4.44, "1000 eV": 2.65}, "its_peak": {"eV": 66, "Å²": 10.9}, "BEB_rate_coefficient_for_Maxwellian_electrons_m³_per_s": {"kT = 2 eV": 2.1e-16, "kT = 3 eV": 2e-15, "kT = 5 eV": 1.5e-14, "kT = 10 eV": 7.8e-14}, "agreement": "Its first level, at 10.96 eV, is 2% above ωB97M-V's vertical ionisation energy without its spin–orbit shift. Its peak is 8% above that on Hartree–Fock's levels, and its rate at kT = 3 eV is 14% above theirs."}, "in_ωB97M-V": {"dipole_moment_D": 0.67, "mean_polarisability_Å³": 8.81}, "atoms_in_ωB97X-D3(BJ)_Å": "Ge 0.000 0.000 0.000; H -0.612 -1.409 0.120; H 0.767 0.297 1.303; C -1.424 1.316 -0.240; H -2.117 1.297 0.602; H -1.001 2.320 -0.317; H -1.983 1.106 -1.154; C 1.232 0.054 -1.515; H 1.681 1.045 -1.601; H 2.032 -0.678 -1.393; H 0.700 -0.166 -2.443", "run_times": ["ωB97X-D3(BJ) relaxations of a neutral species, with its vibrations, and its single points in four functionals and with spin–orbit coupling, and its ions at that structure, its Hartree–Fock orbitals and its dipole in small fields, in PySCF (11 atoms): 372 s on 4 vCPUs (AMD EPYC).", "ωB97X-D3(BJ) single points of a neutral and its cation, with the neutral's Hartree–Fock orbitals and G0W0 levels, in PySCF (11 atoms): 24 s on 4 vCPUs (Intel Xeon)."]}